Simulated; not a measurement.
{"formula": "AgCr3O8", "space_group": "C2/m", "property": "lattice thermal conductivity", "of": {"temperature_K": 300}, "method": {"name": "the phonons' Boltzmann equation with three-phonon, four-phonon and isotope scattering but none by spins, and wave-like tunnelling between branches, on forces from r²SCAN+U", "program": "The DFT code, phono3py 4.13 and FourPhonon 1.3, with our own scripts for the force constants", "known_error": "In our test of r²SCAN near 300 K on 44 crystals that are bonded in three dimensions, it lay typically 13% above single crystals' measured values and 50% above polycrystals', and one in ten was off by a factor of 2. None of those was a metal or a magnet, or held hydrogen."}, "notes": ["The crystal is taken as perfectly ordered, and any mixing of its elements on one kind of site, as in a solid solution, would usually lower the conductivity, and greatly if their masses differ widely.", "The conductivity is a mean over directions, for the perfect lattice as it is at 0 K, whether or not that survives to this temperature.", "The force constants were fitted to the forces in 58 randomly displaced supercells, with Born charges found by perturbation theory with PBEsol+U, on the crystal as relaxed in that, with a U of 2.8 eV on Cr.", "The strongest bonds set the cubic forces' share, which says little of a loosely held atom.", "The carriers' medians are weighted by the heat that each mode carries, and that of the free path needn't be the product of the other two. These medians follow whichever modes still carry the heat, so more scattering can raise them.", "The carriers' speed along a direction is only its part that way, and the figures that name no direction are of the mean.", "Branches are counted from the lowest at each wavevector.", "The phonons' mesh has 630 wavevectors, and a listed mode's share of the heat is that of all its equivalent wavevectors together. The modes nearest Γ also stand for the longer waves that the mesh misses, so their shares, and those of the lowest frequencies, depend on the mesh. The four-phonon rates are sampled at random, so the lifetime and share of a mode that is scattered mostly that way can be far off.", "Tunnelling between branches is in the conductivity, and is left out of the shares of the heat and of the medians.", "An element's sites are numbered in the order in which the structure lists them.", "The heat capacity and the diffusivity too are the vibrations' alone.", "Wavevectors q are in the reciprocal axes of the conventional cell.", "The remaining notes are on the crystal's structure and ground state.", "In our tests on oxides, the gap in r²SCAN with a U missed measured ones by 0.5 eV on average, and was about as often too wide as too narrow.", "r²SCAN+U can choose the wrong magnetic order, or give one to a crystal that really has none."], "values": {"conductivity_W_per_m_K": 2.7, "conductivity_by_axis_W_per_m_K": {"a": 2.7, "b": 3.8, "c": 1.5}, "principal_conductivities_W_per_m_K": [1.3, 2.9, 3.8], "isotopically_pure_conductivity_W_per_m_K": 2.7, "conductivity_in_100_nm_grains_W_per_m_K": 2.3, "conductivity_by_axis_within_one_100_nm_grain_W_per_m_K": {"a": 2.2, "b": 3.3, "c": 1.3}, "frequency_below_which_heat_is_carried_in_100_nm_grains_cm-1": {"50%": 86, "90%": 298}, "percent_of_heat_by_the_lowest_three_branches_in_100_nm_grains": 47, "lattice_thermal_diffusivity_mm2_per_s": 1.2, "isochoric_heat_capacity_MJ_per_m3_K": 2.27, "heat_carriers": {"median_free_path_nm": 5.9, "median_speed_km_per_s": 2.3, "median_lifetime_ps": 3.2, "percent_of_heat_capacity_that_carries_half_the_heat": 3.0}, "heat_carriers_along_the_best_direction": {"median_speed_km_per_s": 2.0, "median_lifetime_ps": 2.2, "percent_of_heat_capacity_that_carries_half_the_heat": 2.4}, "heat_carriers_along_the_worst_direction": {"median_speed_km_per_s": 1.3, "median_lifetime_ps": 4.2, "percent_of_heat_capacity_that_carries_half_the_heat": 0.97}, "frequency_below_which_heat_is_carried_cm-1": {"50%": 67, "90%": 276}, "percent_of_heat_by_frequency_cm-1": {"0 to 50": 38, "50 to 100": 24, "100 to 150": 12, "150 to 200": 9, "200 to 250": 5, "250 to 300": 4, "300 to 350": 3, "350 to 400": 2, "over 400": 3}, "percent_of_heat_by_branch": {"1": 15, "2": 22, "3": 18, "4": 6, "5": 5, "6": 3, "7 to 36": 31}, "modes_that_carry_the_most_heat": [{"branch": 3, "at": "q = (1/5, 0, 0)", "equivalent_wavevectors": 2, "frequency_cm-1": 38, "speed_km_per_s": 4.9, "lifetime_ps": 23, "percent_of_heat": 4.1}, {"branch": 2, "at": "q = (0, 1/9, 0)", "equivalent_wavevectors": 2, "frequency_cm-1": 22, "speed_km_per_s": 3.1, "lifetime_ps": 51, "percent_of_heat": 3.0}, {"branch": 3, "at": "q = (0, 0, 1/7)", "equivalent_wavevectors": 2, "frequency_cm-1": 28, "speed_km_per_s": 4.4, "lifetime_ps": 19, "percent_of_heat": 2.3}, {"branch": 2, "at": "q = (1/5, 1/9, 0)", "equivalent_wavevectors": 4, "frequency_cm-1": 32, "speed_km_per_s": 2.9, "lifetime_ps": 19, "percent_of_heat": 1.9}, {"branch": 2, "at": "q = (0, 1/9, 1/7)", "equivalent_wavevectors": 4, "frequency_cm-1": 28, "speed_km_per_s": 2.8, "lifetime_ps": 21, "percent_of_heat": 1.8}, {"branch": 3, "at": "q = (0, 1/9, 0)", "equivalent_wavevectors": 2, "frequency_cm-1": 41, "speed_km_per_s": 5.1, "lifetime_ps": 11, "percent_of_heat": 1.7}, {"branch": 2, "at": "q = (1/5, 0, 0)", "equivalent_wavevectors": 2, "frequency_cm-1": 23, "speed_km_per_s": 2.8, "lifetime_ps": 29, "percent_of_heat": 1.6}, {"branch": 3, "at": "q = (1/5, 0, 1/7)", "equivalent_wavevectors": 2, "frequency_cm-1": 56, "speed_km_per_s": 5.1, "lifetime_ps": 8.7, "percent_of_heat": 1.3}], "heat_capacity_weighted_anharmonic_linewidth_percent_of_frequency": 2.7, "cubic_forces_at_classical_thermal_displacements_percent_of_harmonic": 15, "four_phonon_percent_of_heat_carrying_phonons_scattering": 16, "tunnelling_percent_of_conductivity": 13}, "structure": {"cell": {"a": 8.457, "b": 5.49, "c": 6.89, "beta": 92.21}, "sites": [["Ag", "2a", 0, 0, 0], ["Cr", "2c", 0, 0, 0.5], ["Cr", "4i", 0.3524, 0, 0.2784], ["O", "4i", 0.2248, 0, 0.4511], ["O", "4i", 0.261, 0, 0.0707], ["O", "8j", 0.0348, 0.2481, 0.7036]], "relaxed_in": "r²SCAN+U (U = 1 eV on Cr)", "starting_structure": "a calculated one from the Materials Project"}, "ground_state": {"method": "r²SCAN+U", "program": "dft", "energy_above_hull_meV_per_atom": 0, "magnetic_order": "antiferromagnetic"}, "notes_on_the_results": {"notes": ["The direction of the lowest principal value lies 20° from c.", "The forces are those of the antiferromagnetic state that was calculated, at 0 K. Its spins then have less symmetry than the crystal, so the fit averages the force constants over their domains, and misses the harmonic forces by 0.3%. Heat that the spins carry is left out, and so is their scattering of phonons. That scattering would lower the lattice's part, above all where the spins are disordered. In our test at 300 K, MnF₂, MnO and MnTe, and NiO and Fe₂O₃ with a U, came out at 0.7 to 1.4 times their measured conductivities, but Cr₂O₃ at 3.4 times.", "The conductivity would be 19% higher without four-phonon scattering, and 2% lower in the relaxation-time approximation.", "Our own correction for the longest sound waves, which phono3py's mesh samples poorly, gives 10% of the conductivity.", "The grains' walls are taken to scatter every phonon. The conductivity in grains includes 0.34 W/(m K) of tunnelling, which was calculated again with the walls' scattering added to the modes' widths. The values by axis within one grain include tunnelling.", "Tunnelling isn't calculated again for the mean values without four-phonon scattering and with one isotope of each element, but is held at 0.34 W/(m K).", "By the fitted force constants, the lowest optical mode at Γ is 71 cm⁻¹, moving the atoms mostly along b, with 72% of its kinetic energy on Ag, 16% on Cr and 12% on O; and the lowest mode of the waves that double the cell, at q = (1, 0, 1/2), is 46 cm⁻¹, moving the atoms mostly along b, with 77% of its kinetic energy on Ag and 19% on O (16% on O3). A mode can be low because its atoms are heavy, so these shares needn't show which atom is held most loosely.", "A separate calculation of its harmonic spectrum, by frozen waves, found no imaginary mode at its own wavevectors."]}, "run_times": {"this_property": ["Drawing of randomly displaced supercells: 2 s on 4 vCPUs (AMD EPYC).", "r²SCAN+U single point, 62 runs (spin-polarised): from 26 s (72 atoms, 2×2×2 k-mesh) to 2.1 min (120 atoms, 2×2×2 k-mesh) on 16 vCPUs (AMD EPYC), summing to 54 min.", "PBEsol+U single point, 2 runs (24 atoms, spin-polarised): 11 s (36 k-points) and 28 s (140 k-points) on 16 vCPUs (AMD EPYC).", "PBEsol+U relaxation (24 atoms, 36 k-points, spin-polarised, 7 steps): 20 s on 16 vCPUs (AMD EPYC).", "PBEsol+U single point with band energies, 3 runs (24 atoms, 140 k-points, spin-polarised): from 28 s (bands at 15 k-points) to 45 s (bands at 102 k-points) on 16 vCPUs (AMD EPYC), summing to 1.8 min.", "PBEsol+U DFPT permittivity and Born charges with their ground state (24 atoms, 72 k-points, further k-points of its own for the field's response, spin-polarised): 2.6 min on 16 vCPUs (AMD EPYC).", "phono3py and FourPhonon, phonon Boltzmann transport with three-phonon scattering and randomly sampled four-phonon processes, after a fit of force constants to given forces (12 atoms, 630 three-phonon q-points): 6.1 min on 16 vCPUs (AMD EPYC).", "Together these used 18 vCPU-hours."]}}